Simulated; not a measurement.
{"reaction": "[Pt(OH)₄(H₂O)₂] + C₂H₄O₂ ⇌ [Pt(C₂H₃O₂)(OH)₃(H₂O)₂] + H₂O", "what": "Exchange of hydroxide, oxide or water for C₂H₄O₂, to give Pt(IV) with 1 × acetate, at a net charge of 0", "ligand": {"name": "acetate", "as_a_neutral_molecule": "C₂H₄O₂", "SMILES_without_its_movable_protons,_and_with_its_donors_numbered": "[O-:1]C(C)=[O:2]"}, "about": "An equilibrium in water at 25 °C and infinite dilution, of the sort that decides what wet etches, cleans and polishes dissolve and keep in solution. A complex here has one central atom, and is given in its lowest form found, with whatever number of bound waters that has. Ions and ligands are crossed to fill series, so many of these species would really precipitate, polymerise or react further, or form too slowly to be seen, and none of that is considered.", "series": ["Exchange of hydroxide, oxide or water for C₂H₄O₂, to give M(IV) with 1 × acetate, at a net charge of 0", "Exchange of hydroxide, oxide or water for L, with a charge of 0, to give Pt(IV) with 1 × L, at a net charge of 0", "Exchange of hydroxide, oxide or water for C₂H₄O₂, to give Pt(IV) with n × acetate, at a net charge of 0", "Exchange of hydroxide, oxide or water for C₂H₄O₂, to give Pt(IV) with 1 × acetate, at a net charge of q"], "method": {"solvent": "There are two models of the water, both inside a continuum. The fuller one gives each solute 12 explicit outer waters, beyond any that are bound to its centre. The other has no outer waters. The continuum has no hydrogen bonds, and hydrates small or highly charged ions too weakly, so without outer waters a reaction that neutralises charge is often too favourable by many powers of ten.", "structures": "The learned potential OrbMol-v2, with a cheap continuum and corrections from DFT, searched the number of bound waters, the donors, the protons' places, the shape and the conformation. The lowest forms were then relaxed in B3LYP-D4 by PySCF, in C-PCM water with SMD's radii, with def2-SVP on H to F, def2-TZVP on heavier atoms (less the main groups' f functions), and diffuse functions on N, chalcogens and halogens. They were ranked by their free energy in ωB97M-V, the main method, less 8 kJ/mol for each bound water, which is our estimate of its gain from outer waters. The lowest was given outer waters, as were any close second and any likely form with one or two more bound waters, which may last only among outer ones. The lowest of those was then taken, by that method and the potential's vibrations, or by DFT's own where those were in doubt. It's used in every method. The model with no outer waters uses the form from which that cluster was begun, which needn't be its own lowest. Except under its clusters, a species is described below as it is with no outer waters.", "outer_waters": "The learned potential searched about 250 arrangements of the outer waters on that form, and B3LYP-D4 relaxed the whole of the likeliest cluster in which the solute keeps its protons and ligands. Its vibrations are from one-sided differences of DFT's forces, less the potential's estimate of their anharmonic error. A solute X has the chemical potential of X(H₂O)₁₂, less that of (H₂O)₁₂ at a twelfth of the liquid's concentration. One minimum so stands for the liquid's many arrangements. Bound waters may come off as it relaxes, which leaves more than 12 outer ones, and those further ones are subtracted at water's own chemical potential. The solute's conformation isn't searched again among the waters, so it may keep an inner hydrogen bond that they would really open. A free ligand, or an ion with only water's ligands, usually has the mean of two or three independent searches. Any CCSD(T) value with outer waters is ωB97M-V's, plus what CCSD(T) changes in the reaction without them, in which each proton is for this counted as H₃O⁺ less H₂O. There is none if a species has another form among the waters.", "free_energies": "All methods share the terms for nuclear motion: a rigid rotor with B3LYP-D4's unscaled harmonic vibrations, from differences of its forces, with Grimme's free-rotor entropy for modes under about 100 cm⁻¹. Small imaginary wavenumbers, which waters' nearly free turns often give, count as real. The terms include the spin's multiplicity and the symmetry number, which for a complex and its clusters is that of its donors on the nearest ideal polyhedron, halved if it's chiral and its ligand isn't. A linear complex has the whole molecule's, if that is larger. Other forms, conformers and orbital degeneracy aren't counted. Solutes are at 1 mol/L, and water is the pure liquid.", "energies": "Final energies are single points by PySCF, in the def2-TZVPD basis with density fitting, in SMD's continuum of water at 25 °C, with SMD18's radii for Br and I and at least 2 Å for each metal. Elements past Kr have def2's scalar-relativistic core potentials, and there is no other relativity, no spin–orbit coupling and no counterpoise correction. The second continuum is C-PCM, with 1.2 times the van der Waals radii (1.32 Å for H, and at least 2.4 Å for metals) and no surface tensions. The values in a vacuum are on the same structures. There most ions with two or more negative charges don't bind their last electrons, which only the basis holds in. CCSD(T) is a composite estimate of its basis limit in a vacuum, with ωB97M-V's solvation energy added: Hartree–Fock in quadruple zeta, MP2's correlation extrapolated from triple and quadruple zeta (both by PySCF), and Psi4's DLPNO-CCSD(T) less its local MP2 in triple zeta, with its normal cut-offs, but for a tight one on pairs and looser ones on triples. The bases are jun-cc-pV(n+d)Z for H, B to F and Al to Cl, cc-pwCVnZ for the d block, and aug-cc-pwCVnZ less its highest diffuse shell for the heavier p block, with core potentials from Cu on. The d block's outer cores and the heavier p block's d shells are correlated, and other cores are frozen. On 14 small reactions of ours, the local approximation was 0.014 eV (0.6% of their mean size) from canonical CCSD(T) on average, and at most 0.04 eV (3%), and bound every complex a little too weakly.", "water": "With outer waters, a water molecule's chemical potential is the step from (H₂O)₁₂ to (H₂O)₁₃, by the means of about 16 searches of each. Without them, it's that of one molecule in the continuum, at 55.34 mol/L.", "properties": "Charges, spins and Wiberg's bond orders are of ωB97M-V's orbitals in SMD, in intrinsic atomic orbitals that are built on the free atoms' Hartree–Fock orbitals. The frontier levels are that calculation's too, where the lowest empty one is often a diffuse state, and the dipole is about the centre of mass.", "tests": "Of 464 species that were searched again with twice the starts, 13 came out over 14 kJ/mol lower with outer waters, which is 2.5 powers of ten in a constant, and 13 as much higher. The largest fall was 25 kJ/mol. Of 925 searches of outer waters on ions that had several, 1 ended over 25 kJ/mol above their middle one, or the lower of two. Such a stray is left out, but wouldn't be noticed in a complex with a ligand, which nearly always has only one. In 189 reactions with no outer waters, ωB97M-V/def2-QZVPPD was 2.9 kJ/mol from the main method on average (4.2% of their free energies' mean size). In 189 reactions with no outer waters, ωB97M-V by Psi4 was 0.9 kJ/mol from the main method on average (1.3% of their free energies' mean size).", "runs": "The runs below include those on rival forms, whose warnings needn't apply to the forms that are used."}, "results": [{"model": "with 12 outer waters", "equation": "[Pt(OH)₄(H₂O)₂] + C₂H₄O₂ ⇌ [Pt(C₂H₃O₂)(OH)₃(H₂O)₂] + H₂O", "known_error": "We found too few measured constants of this sort to check it. As a rough guide, this is the check of our binding constants. Against 553 binding constants that were measured, or follow from measured constants, ωB97M-V's values with 12 outer waters were 2.5 powers of ten off on average (50% of their mean size), with a mean error of +1.8.", "scatter": "Independent searches of one solute's outer waters scatter by about 6 kJ/mol, which here is a standard deviation of about 1.3 in the value.", "log₁₀ K of exchange": {"ωB97M-V": 5.2, "PBE0-D3(BJ)": 5.6, "r²SCAN-D4": 5.3, "CCSD(T)": 5.1}, "agreement": "The 4 methods agree in sign, and span 0.5, or 10% of ωB97M-V's value. They share the structures and the model of the water, whose errors aren't in that spread."}, {"model": "with no outer waters", "equation": "[Pt(OH)₄(H₂O)₂] + C₂H₄O₂ ⇌ [Pt(C₂H₃O₂)(OH)₃(H₂O)₂] + H₂O", "known_error": "We found too few measured constants of this sort to check it. As a rough guide, this is the check of our binding constants. Against 553 binding constants that were measured, or follow from measured constants, ωB97M-V's values with no outer waters were 9.3 powers of ten off on average (185% of their mean size), with a mean error of +9.3.", "log₁₀ K of exchange": {"ωB97M-V": 6.1, "PBE0-D3(BJ)": 7.1, "r²SCAN-D4": 7.4, "LC-ωPBE-D3(BJ)": 6.5, "CCSD(T)": 6.0}, "agreement": "The 5 methods agree in sign, and span 1.4, or 23% of ωB97M-V's value. They share the structures and the model of the water, whose errors aren't in that spread.", "in_another_continuum": {"ωB97M-V in C-PCM": 7.3}}], "free_energy's_parts_kJ_per_mol": {"ωB97M-V energy in a vacuum": -80.7, "ωB97M-V SMD solvation": 25.9, "B3LYP-D4 nuclear motion, with spin and symmetry": 19.9, "total with no outer waters": -34.9, "ωB97M-V change to the model with outer waters": 5.1, "total with 12 outer waters": -29.9}, "species": [{"species": "[Pt(OH)₄(H₂O)₂]", "spin": "singlet", "spins_tried": ["singlet"], "coordination_number": 6, "shape": "octahedral", "opposite_each_other": ["H₂O and OH", "H₂O and OH", "OH and OH"], "bonds_to_the_centre": [{"donor": "OH", "B3LYP-D4_lengths_Å": [1.96, 1.961, 2.013, 2.013], "ωB97M-V_bond_orders": [0.61, 0.61, 0.46, 0.46]}, {"donor": "H₂O", "B3LYP-D4_lengths_Å": [2.11, 2.11], "ωB97M-V_bond_orders": [0.27, 0.27]}], "ωB97M-V_charges_e": {"Pt": 1.73, "H₂O, on average": 0.2, "OH, on average": -0.53}, "most_positive_proton": {"on": "O", "ωB97M-V_charge_e": 0.446, "B3LYP-D4_bond_length_Å": 0.976}, "ωB97M-V_levels_eV": {"highest filled": -9.927, "lowest empty": 0.267}, "ωB97M-V_dipole_D": 5.08, "ωB97M-V_SMD_solvation_energy_kJ_per_mol": -150.3, "CCSD_T1_diagnostic": 0.0178, "B3LYP-D4_zero_point_energy_kJ_per_mol": 275.7, "symmetry_number": 2, "searched": {"relaxations by the learned potential": 264, "constitutions ranked by DFT": 6, "forms that DFT began to relax": 5}, "its_clusters_with_outer_waters": [{"hydrogen_bonds_given_to_the_outer_waters": 7, "hydrogen_bonds_taken_from_them": 9, "ωB97M-V_charge_on_them_e": -0.14, "B3LYP-D4_bonds_to_the_centre_Å": {"OH": [1.979, 1.993, 2.022, 2.022], "H₂O": [2.074, 2.089]}, "ωB97M-V_chemical_potential_less_that_with_no_outer_waters_kJ_per_mol": -37.2}, {"hydrogen_bonds_given_to_the_outer_waters": 7, "hydrogen_bonds_taken_from_them": 8, "ωB97M-V_charge_on_them_e": -0.11, "B3LYP-D4_bonds_to_the_centre_Å": {"OH": [1.987, 1.99, 2.021, 2.023], "H₂O": [2.07, 2.08]}, "ωB97M-V_chemical_potential_less_that_with_no_outer_waters_kJ_per_mol": -41.6}, {"hydrogen_bonds_given_to_the_outer_waters": 5, "hydrogen_bonds_taken_from_them": 8, "ωB97M-V_charge_on_them_e": -0.11, "B3LYP-D4_bonds_to_the_centre_Å": {"OH": [1.981, 1.986, 2.012, 2.028], "H₂O": [2.068, 2.076]}, "ωB97M-V_chemical_potential_less_that_with_no_outer_waters_kJ_per_mol": -37.9}]}, {"species": "C₂H₄O₂", "spin": "singlet", "the_ligands'_movable_protons_are_on": {"carboxyl O": 1}, "most_positive_proton": {"on": "O", "ωB97M-V_charge_e": 0.427, "B3LYP-D4_bond_length_Å": 0.976}, "ωB97M-V_most_negative_donor's_charge_e": -0.61, "ωB97M-V_levels_eV": {"highest filled": -10.77, "lowest empty": 0.988}, "ωB97M-V_dipole_D": 2.73, "ωB97M-V_SMD_solvation_energy_kJ_per_mol": -27.4, "CCSD_T1_diagnostic": 0.0145, "B3LYP-D4_zero_point_energy_kJ_per_mol": 159.4, "symmetry_number": 1, "searched": {"relaxations by the learned potential": 132, "constitutions ranked by DFT": 1, "forms that DFT began to relax": 3}, "its_clusters_with_outer_waters": [{"hydrogen_bonds_given_to_the_outer_waters": 1, "hydrogen_bonds_taken_from_them": 2, "ωB97M-V_charge_on_them_e": 0.03, "ωB97M-V_chemical_potential_less_that_with_no_outer_waters_kJ_per_mol": 9.3}, {"hydrogen_bonds_given_to_the_outer_waters": 1, "hydrogen_bonds_taken_from_them": 3, "ωB97M-V_charge_on_them_e": -0.03, "ωB97M-V_chemical_potential_less_that_with_no_outer_waters_kJ_per_mol": 13.1}, {"hydrogen_bonds_given_to_the_outer_waters": 1, "hydrogen_bonds_taken_from_them": 2, "ωB97M-V_charge_on_them_e": 0.03, "ωB97M-V_chemical_potential_less_that_with_no_outer_waters_kJ_per_mol": 9.5}]}, {"species": "[Pt(C₂H₃O₂)(OH)₃(H₂O)₂]", "spin": "singlet", "spins_tried": ["singlet"], "coordination_number": 6, "shape": "octahedral", "opposite_each_other": ["H₂O and OH", "H₂O and OH", "OH and carboxyl O of C₂H₃O₂"], "bonds_to_the_centre": [{"donor": "carboxyl O of C₂H₃O₂", "B3LYP-D4_lengths_Å": [2.065], "ωB97M-V_bond_orders": [0.34]}, {"donor": "OH", "B3LYP-D4_lengths_Å": [1.958, 1.966, 1.975], "ωB97M-V_bond_orders": [0.61, 0.59, 0.55]}, {"donor": "H₂O", "B3LYP-D4_lengths_Å": [2.091, 2.108], "ωB97M-V_bond_orders": [0.3, 0.27]}], "ωB97M-V_charges_e": {"Pt": 1.72, "C₂H₃O₂": -0.56, "OH, on average": -0.49, "H₂O, on average": 0.16}, "most_positive_proton": {"on": "O", "ωB97M-V_charge_e": 0.451, "B3LYP-D4_bond_length_Å": 0.975}, "ωB97M-V_levels_eV": {"highest filled": -10.213, "lowest empty": 0.178}, "ωB97M-V_dipole_D": 3.8, "ωB97M-V_SMD_solvation_energy_kJ_per_mol": -121.0, "CCSD_T1_diagnostic": 0.0178, "B3LYP-D4_zero_point_energy_kJ_per_mol": 376.0, "symmetry_number": 1, "searched": {"relaxations by the learned potential": 176, "constitutions ranked by DFT": 9, "forms that DFT began to relax": 8}, "B3LYP-D4_harmonic_wavenumbers_cm⁻¹": "25 43 73 115 162 164 172 181 208 214 220 230 246 251 262 284 297 318 418 447 497 559 587 603 615 618 665 704 792 847 952 1016 1025 1029 1043 1046 1143 1344 1389 1413 1440 1551 1587 1608 2701 3046 3134 3172 3687 3736 3737 3746 3746 3759", "B3LYP-D4_atoms_Å": "Pt 0.000 0.000 0.000; O -0.454 0.655 -1.905; C -1.021 1.779 -2.194; C -1.196 2.046 -3.666; O -1.386 2.623 -1.347; H -0.273 2.524 -4.036; H -2.034 2.735 -3.832; H -1.343 1.112 -4.224; O 0.631 -1.673 -0.818; O -1.935 -0.820 0.157; O 1.776 0.806 -0.177; O -0.738 1.724 0.923; O 0.459 -0.691 1.792; H 2.248 0.554 0.635; H 1.546 -1.496 -1.094; H 0.855 -1.565 1.635; H -0.001 2.227 1.316; H -2.098 -1.494 -0.529; H -2.034 -1.283 1.011; H -1.052 2.253 0.103", "its_clusters_with_outer_waters": [{"hydrogen_bonds_given_to_the_outer_waters": 6, "hydrogen_bonds_taken_from_them": 5, "ωB97M-V_charge_on_them_e": 0.03, "B3LYP-D4_bonds_to_the_centre_Å": {"carboxyl O of C₂H₃O₂": [2.041], "OH": [1.987, 1.994, 2.003], "H₂O": [2.057, 2.064]}, "ωB97M-V_chemical_potential_less_that_with_no_outer_waters_kJ_per_mol": -32.2}], "the_first_cluster's_B3LYP-D4_atoms_Å": "Pt 0.000 0.000 0.000; O -0.523 0.204 -1.962; C -0.912 1.300 -2.534; C -1.239 1.140 -3.997; O -1.030 2.395 -1.954; H -0.403 0.649 -4.517; H -1.452 2.113 -4.454; H -2.120 0.486 -4.093; O 0.475 -1.877 -0.478; O -1.924 -0.580 0.467; O 1.809 0.639 -0.515; O -0.571 1.905 0.529; O 0.534 -0.273 1.911; H 2.315 0.806 0.303; H 1.362 -1.856 -0.900; H 0.610 -1.233 2.071; H 0.152 2.434 1.021; H -2.431 -0.936 -0.338; H -1.965 -1.324 1.152; H -0.747 2.329 -0.365; O 1.172 3.252 1.887; H 0.718 3.331 2.761; H 1.889 2.595 2.047; O -2.512 -1.435 4.595; H -2.059 -0.600 4.320; H -1.964 -1.800 5.306; O 0.477 -3.204 1.821; H 1.033 -3.994 1.881; H 0.555 -2.861 0.889; O -3.284 -1.668 -1.471; H -2.555 -2.116 -1.959; H -3.650 -2.390 -0.901; O -2.145 -2.590 2.142; H -2.294 -2.260 3.062; H -1.232 -2.966 2.129; O -1.321 0.800 3.522; H -0.636 0.394 2.919; H -2.024 1.091 2.921; O 2.943 -1.409 -1.799; H 3.727 -1.704 -1.313; H 2.663 -0.564 -1.352; O -1.059 -3.058 -2.317; H -0.458 -2.592 -1.668; H -0.604 -3.035 -3.172; O 2.814 1.076 2.168; H 2.027 0.473 2.250; H 3.474 0.773 2.809; O -0.142 3.169 4.303; H -0.839 3.832 4.426; H -0.618 2.330 4.088; O -3.895 -3.735 0.274; H -3.339 -3.386 1.005; H -3.310 -4.378 -0.189; O -2.150 -5.319 -1.215; H -1.674 -4.565 -1.642; H -1.477 -5.782 -0.696"}], "run_times": ["a search by a learned potential (OrbMol-v2, with a cheap continuum), with single points by B3LYP-D4 in C-PCM water in PySCF, 3 runs (3 to 15 atoms): 18 to 106 s each on 8 vCPUs (AMD EPYC).", "relaxation of the likeliest forms by B3LYP-D4 in C-PCM water, in PySCF, 2 runs (15 to 20 atoms): 292 to 671 s each on 8 vCPUs (AMD EPYC, Intel Xeon).", "a search by a learned potential (OrbMol-v2, with a cheap continuum), with single points and forces by B3LYP-D4 in C-PCM water in PySCF, 2 runs (15 to 23 atoms): 138 to 482 s each on 8 vCPUs (AMD EPYC).", "relaxation of the likeliest forms by B3LYP-D4 in C-PCM water, in PySCF, 2 runs (3 to 8 atoms): 17 to 38 s each on 4 vCPUs (AMD EPYC).", "vibrations by B3LYP-D4 in C-PCM water, in PySCF, 2 runs (3 to 8 atoms): 5 to 56 s each on 4 vCPUs (AMD EPYC).", "def2-TZVPD single points in PySCF, in four functionals in SMD water, and in ωB97M-V also in C-PCM and a vacuum, 11 runs (3 to 20 atoms): 11 to 642 s each on 4 vCPUs (AMD EPYC, Intel Xeon).", "vibrations by B3LYP-D4 in C-PCM water, in PySCF, 2 runs (15 to 20 atoms): 176 to 327 s each on 16 vCPUs (AMD EPYC).", "a search of outer waters by a learned potential (OrbMol-v2, with a cheap continuum), 7 runs (44 to 56 atoms): 462 to 945 s each on 32 vCPUs (AMD EPYC, Intel Xeon).", "relaxation with outer waters by B3LYP-D4 in C-PCM water, in PySCF, 7 runs (44 to 56 atoms): 288 to 800 s each on 16 vCPUs (AMD EPYC, Intel Xeon).", "vibrations with outer waters by B3LYP-D4 in C-PCM water, in PySCF, 11 runs (44 to 56 atoms): 1,165 to 2,863 s each on 32 vCPUs (AMD EPYC, Intel Xeon).", "def2-TZVPD single points in PySCF, in three functionals in SMD water, 3 runs (51 atoms): 1,020 to 1,348 s each on 16 vCPUs (AMD EPYC).", "def2-TZVPD single points in PySCF, in three functionals in SMD water, 3 runs (44 atoms): 1,020 to 1,484 s each on 8 vCPUs (AMD EPYC, Intel Xeon).", "def2-TZVPD single points in PySCF, in three functionals in SMD water (56 atoms): 886 s on 32 vCPUs (Intel Xeon)."]}